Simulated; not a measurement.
{"formula": "C20H24N2O14Rb2", "space_group": "P-1", "property": "surface energy and band edges", "of": {"face": "(1 -1 1)", "termination": "H (out of HO2), with O (out of HO) at 0.19 Å, half a plane of H at 0.62 Å, HO at 0.95 Å, H (out of HO) at 1.15 Å, 2 O (out of HO2) at 1.42 Å and H at 1.56 Å beneath it as cut"}, "method": {"name": "r²SCAN+rVV10 on a slab, with HSE06 for the band edges that are marked so", "program": "dft", "known_error": "In our tests on ten faces, ionisation energies were on average 0.4 eV off in HSE06 and 0.8 in r²SCAN, and up to 1.1 and 1.7 too low (MgO), and seven faces' affinities 0.3 and 0.4 eV off on average, and up to 0.9 and 1.2; the surface energy is untested."}, "notes": ["The band edges are the crystal's own, and leave out the face's states in the gap.", "Layers, chains or molecules can stay where the learned potential left them, with forces under the limit, so the outer atoms' moves are unsure.", "The cut isn't flat, but goes round some atoms.", "The slab is bare and stoichiometric. A learned potential (PET-OMat) chose its cut and starting positions, from which r²SCAN+rVV10 relaxed it, with its middle held. A reconstruction may have been missed.", "The remaining notes are on the crystal's structure and ground state.", "The gap in r²SCAN+rVV10 is typically 20 to 30% too narrow, by our tests."], "structure": {"cell": {"a": 5.821, "b": 6.591, "c": 17.419, "alpha": 96.84, "beta": 92.44, "gamma": 115.51}, "sites": [["Rb", "2i", 0.1212, 0.2128, 0.3991], ["C", "2i", 0.0677, 0.1383, 0.1034], ["C", "2i", 0.0665, 0.0001, 0.9669], ["C", "2i", 0.0694, 0.8665, 0.8271], ["C", "2i", 0.3145, 0.7678, 0.3364], ["C", "2i", 0.3279, 0.2747, 0.1073], ["C", "2i", 0.3309, 0.1408, 0.9724], ["C", "2i", 0.4592, 0.2769, 0.0418], ["C", "2i", 0.4714, 0.1397, 0.9043], ["C", "2i", 0.4754, -0.0037, 0.7689], ["C", "2i", 0.4952, 0.806, 0.2736], ["O", "2i", 0.0409, 0.2355, 0.2369], ["O", "2i", 0.1194, 0.8019, 0.3242], ["O", "2i", 0.1303, 0.3601, 0.8262], ["O", "2i", 0.1934, 0.3073, 0.5641], ["O", "2i", 0.2986, 0.7381, 0.0933], ["O", "2i", 0.3515, 0.7599, 0.5589], ["O", "2i", 0.3606, 0.6938, 0.3957], ["N", "2i", 0.3348, 0.9929, 0.8371], ["H", "2i", -0.0157, 0.3342, 0.8554], ["H", "2i", 0.0528, 0.309, 0.7724], ["H", "2i", 0.0786, 0.279, 0.6059], ["H", "2i", 0.2867, 0.5957, 0.5602], ["H", "2i", 0.351, 0.3005, 0.5843], ["H", "2i", 0.3192, 0.1757, 0.7028], ["H", "2i", 0.3454, 0.7687, 0.5035], ["H", "2i", 0.3379, 0.9888, 0.211], ["H", "2i", 0.3369, 0.616, 0.9544], ["H", "2i", 0.3697, 0.8334, 0.7315], ["H", "2i", 0.4346, 0.3798, 0.1611], ["H", "2i", 0.411, 0.6481, 0.232]], "relaxed_in": "r²SCAN+rVV10", "starting_structure": "a measured one from the Crystallography Open Database", "slab": {"atoms": 248, "thickness_A": 20.1, "surface_cell": {"a": 6.65, "b": 17.87, "gamma": 85.7}}}, "values": {"surface_energy_J_per_m2": 0.24, "ionisation_energy_eV": 6.19, "electron_affinity_eV": 4.23, "ionisation_energy_hse06_eV": 6.52, "electron_affinity_hse06_eV": 3.97, "gap_at_face_eV": 1.85, "empty_surface_states_below_conduction_bottom_eV": 0.11, "tensile_surface_stress_averaged_over_directions_N_per_m": 0.2, "outer_atoms_move_out_from_slab_middle_A": {"H": 0.21}}, "ground_state": {"method": "r²SCAN+rVV10", "program": "dft", "energy_above_hull_meV_per_atom": 116, "magnetic_order": "none"}, "notes_on_the_results": {"notes": ["The cut breaks 3.4 Rb–O (2.86 to 3.05 Å) bonds per nm², besides 1.7 Rb–O (3.28 Å) contacts and 1.7 H···O (1.68 Å) hydrogen bonds, for the two new faces together.", "Another cut of this face gives 0.29 J/m²."]}, "run_times": {"this_property": ["The learned potential PET-OMat, first guess at the structure, which DFT may not use (62 atoms): 40 s on 4 vCPUs (AMD EPYC).", "The learned potential PET-OMat, screening and relaxations of candidate slabs, 5 runs: from 13 s (at most 128 atoms) to 28 min (at most 200 atoms, 10 faces) on 16 vCPUs, summing to 57 min.", "r²SCAN+rVV10 relaxation in a fixed cell, 8 runs (cell with vacuum): from 41 s (186 atoms, 3 k-points, 9 steps) to 6.7 min (248 atoms, 3 k-points, 18 steps) on 16 vCPUs, summing to 20 min.", "r²SCAN+rVV10 single point, 15 runs: from 9 s (62 atoms, 6 k-points, cell with vacuum) to 3.3 min (248 atoms, 8 k-points, cell with vacuum) on 16 vCPUs, summing to 16 min.", "r²SCAN+rVV10 single point with band energies, 6 runs: from 22 s (62 atoms, 16 k-points, bands at 1 k-point) to 6.9 min (248 atoms, 8 k-points, bands at 17 k-points, cell with vacuum) on 16 vCPUs, summing to 14 min.", "HSE06 single point with band energies (62 atoms, 16 k-points, bands at 2 k-points): 58 s on 32 vCPUs (Intel Xeon).", "HSE06 single point, 4 runs (cell with vacuum): from 48 s (62 atoms, 6 k-points) to 2.9 min (186 atoms, 2 k-points) on 16 vCPUs (Intel Xeon), summing to 8.4 min.", "Together these used 31 vCPU-hours.", "These runs were for 4 cuts of its faces together."]}}